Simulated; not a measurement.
{"formula": "Ca2Rh4Ge3Sb", "space_group": "P-4m2", "property": "Mössbauer parameters", "of": {"nucleus": "121Sb"}, "method": {"name": "r²SCAN", "program": "dft", "known_error": "In our tests its isomer shifts missed 16 measured ones by 0.5 mm/s on average, and its quadrupole couplings missed 83 measured ones of various elements, three of them Sb's, by 10% in the median."}, "notes": ["The parameters are for atoms at rest. Velocities are for the γ ray of 37.13 keV. The coupling is eQVzz, for the ground level's tabulated quadrupole moment Q of −543 mb (Stone, IAEA, INDC(NDS)-0833, 2021).", "The isomer shift is against InSb, from the density at the nucleus by a straight line that is fitted to the measured shifts of 16 sites. In our tests that line put InSb itself at +0.47 mm/s, and not at zero. How well it ranks similar crystals hasn't been tested.", "Spin–orbit coupling is left out, which can move the gradients at and beside Sb. In our tests it moved some heavy elements' by next to nothing, and Bi's in Bi₂Se₃ by over half."], "structure": {"cell": {"a": 4.275, "c": 10.196}, "sites": [["Ca", "2g", 0, 0.5, 0.243], ["Rh", "1a", 0, 0, 0], ["Rh", "1b", 0.5, 0.5, 0], ["Rh", "2g", 0, 0.5, 0.6379], ["Ge", "1c", 0.5, 0.5, 0.5], ["Ge", "2g", 0, 0.5, 0.8778], ["Sb", "1d", 0, 0, 0.5]], "relaxed_in": "r²SCAN", "starting_structure": "a calculated one from the Alexandria database"}, "values": {"sites": {"Sb": {"isomer_shift_mm_per_s": 1.8, "quadrupole_coupling_mm_per_s": 7.57, "Vzz_1e21_V_per_m2": -17.3, "asymmetry": 0, "Vzz_axis": "along c"}}}, "ground_state": {"method": "r²SCAN", "program": "dft", "energy_above_hull_meV_per_atom": 89, "magnetic_order": "none"}, "notes_on_the_results": {"notes": ["By Löwdin's projections, Sb's valence shell holds 1.48 s and 3.30 p electrons, of which the p orbital along the axis of Vzz holds 1.26 electrons, and the two across it 1.02 each on average. These counts move charge from anions to cations, so they compare only between sites with like neighbours, and to about 0.03 electron. In our tests such counts followed large changes of a gradient, but not always those of about 10%. In a few test crystals an s electron was worth about −19 mm/s of shift, and a p electron +1."]}, "run_times": {"this_property": ["r²SCAN single point with electric field gradients (10 atoms, 2,250 k-points): 22 s on 16 vCPUs (AMD EPYC).", "r²SCAN single point with electric field gradients (10 atoms, 968 k-points): 73 s on 4 vCPUs (Intel Xeon).", "r²SCAN single point (10 atoms, 486 k-points): 58 s on 4 vCPUs (Intel Xeon).", "Together these used 15 vCPU-minutes."]}}